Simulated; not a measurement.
{"formula": "Mg3Sb2", "space_group": "P-3m1", "property": "an insulator's quasiparticle gap, as photoemission measures it", "method": {"name": "a repeat of G₀W₀, starting from the crystal as relaxed in r²SCAN+rVV10", "program": "VASP 6.6.1", "settings": {"start": "r²SCAN"}, "as_run": ["G₀W₀ was repeated only on a coarser k-mesh and with the smaller bases, with no estimate of the repeat's own error. The corrections for finer meshes and for the largest basis are our DFT code's in both results, and are unchecked."], "by_quantity": ["band gap, least direct gap: G₀W₀ from r²SCAN"], "the_first_calculation_in_general": "One step of many-body perturbation theory corrects a starting functional's band edges for screened exchange and correlation. Excitons, phonons and spin–orbit coupling, which usually lower absorption edges, are left out. Started from r²SCAN it averaged 0.1 eV above 24 simple solids' measured gaps, and started from HSE06 0.3, scattering by 0.2. From r²SCAN, shallow filled d levels left gaps too narrow, by 1.4 eV in CuCl and 0.5 in ZnO, probably partly because our basis is incomplete. Our DFT code calculates the quasiparticle levels. Our own scripts extrapolate them in plane waves and k-points, interpolate the corrections onto the crystal's denser bands, and for heavy atoms may estimate spin–orbit coupling from its effect in r²SCAN."}, "caution": "Some of these results are doubtful; see the notes after them.", "values": {"band_gap_by_G₀W₀_from_r²SCAN_in_eV": 0.99, "least_direct_gap_by_G₀W₀_from_r²SCAN_in_eV": 2.14, "excess_of_the_least_direct_gap_over_the_band_gap_by_G₀W₀_from_r²SCAN_in_eV": 1.16}, "structure": {"cell": {"a": 4.554, "c": 7.216}, "sites": [["Mg", "1a", 0, 0, 0], ["Mg", "2d", "1/3", "2/3", 0.3666], ["Sb", "2d", "1/3", "2/3", 0.7721]], "relaxed_in": "r²SCAN+rVV10", "starting_structure": "a measured one from the Crystallography Open Database"}, "notes_on_the_results": {"notes": ["VASP repeated G₀W₀ from r²SCAN on the ground state's structure, with its own PAW files, on 9 k-points. A band edge lies off that mesh, so the two codes are taken to differ there as they do on it. VASP also repeated the runs that extrapolate the basis, up to a cutoff of 165 eV in the screening, on a coarse mesh. The corrections for finer meshes and higher cutoffs are our DFT code's.", "Band gap by G₀W₀: 0.99 eV with VASP's runs in place of those of our DFT code, against 0.96 from our DFT code alone. The least direct gap is 2.14 eV, against 2.10.", "G₀W₀ was repeated only on a coarser k-mesh and with the smaller bases, with no estimate of the repeat's own error. The corrections for finer meshes and for the largest basis are our DFT code's in both results, and are unchecked."]}, "run_times": {"this_calculation": ["VASP, G₀W₀@r²SCAN quasiparticle energies with their ground state, 3 runs (5 atoms, 9 k-points): from 90 s (336 bands, 100 eV screening cutoff) to 2.5 min (656 bands, 165 eV screening cutoff) on 16 vCPUs, summing to 6.2 min."]}}